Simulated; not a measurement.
{"formula": "GdLuHg2", "space_group": "P4/mmm", "property": "plasma frequency and Fermi velocity", "method": {"name": "r²SCAN", "program": "The DFT code and BoltzTraP2 26.3.1", "known_error": "In our tests on 28 metals, its plasma frequencies missed the measured ones by 13% in the median and were mostly too high, most of all in the magnets Fe and FeSn, at 1.7 and 2.6 times the measured."}, "notes": ["BoltzTraP2 interpolated the bands from 637 irreducible k-points. The sums over the Fermi surface are at 300 K, without spin–orbit coupling. The plasma frequency is Drude's, unscreened. All electrons are taken to have one mean free path λ, which isn't calculated. Correlations that make electrons heavier are left out.", "These are the figures of the magnetic order that is given, and can change much with that order.", "The remaining notes are on the crystal's structure and ground state.", "r²SCAN can choose the wrong magnetic order in a metal."], "caution": "The crystal's structure or ground state is in some doubt; see the notes after the results.", "values": {"plasma_frequency_eV": 3.79, "rms_fermi_velocity_1e5_m_per_s": 4.18, "resistivity_times_mean_free_path_1e-16_ohm_m2": 16.5, "lowest_plasma_frequency_eV": 2.42, "highest_plasma_frequency_eV": 4.32, "resistivity_times_mean_free_path_along_best_axis_1e-16_ohm_m2": 13.0, "resistivity_times_mean_free_path_along_worst_axis_1e-16_ohm_m2": 34.9}, "structure": {"cell": {"a": 3.63, "c": 7.531}, "sites": [["Gd", "1a", 0, 0, 0], ["Lu", "1b", 0, 0, 0.5], ["Hg", "2h", 0.5, 0.5, 0.2698]], "relaxed_in": "r²SCAN", "starting_structure": "a calculated one from the Alexandria database"}, "ground_state": {"method": "r²SCAN", "program": "dft", "energy_above_hull_meV_per_atom": 0, "magnetic_order": "antiferromagnetic"}, "notes_on_the_results": {"notes": ["The plasma frequency is 4.32 eV in the ab plane and 2.42 along c, with a root mean square of 3.79. On their own k-mesh, these sums have 0.78 states per eV and atom at the Fermi level.", "The resistivity times λ is 13.0 × 10⁻¹⁶ Ω m² in the ab plane and 34.9 along c, with a harmonic mean of 16.5.", "The remaining notes are on the crystal's structure and ground state.", "Learned potentials relaxed some other structures of this formula and put them higher, and DFT didn't calculate them, so one may still be lower."]}, "run_times": {"this_property": ["r²SCAN single point with band energies, 8 runs (8 atoms, 1,014 k-points, spin-polarised): from 21 s (bands at 56 k-points) to 63 s (bands at 320 k-points) on 16 vCPUs, summing to 5.5 min.", "BoltzTraP2, band interpolation and Boltzmann transport, 4 runs (8 atoms): from 6 s (16 bands, 56 irreducible k-points) to 13 s (16 bands, 637 irreducible k-points) on 4 vCPUs (AMD EPYC), summing to 37 s.", "Together these used 91 vCPU-minutes."]}}